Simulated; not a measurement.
{"formula": "Ta5CrFe4", "space_group": "P4/mmm", "property": "orbital make-up of the electronic states", "method": {"name": "r²SCAN, with Löwdin's projections of the states", "program": "our DFT code", "known_error": "In our tests on 61 crystals, our DFT code and VASP agreed within 0.05 eV on a centre and 1 point on a share nine times in ten, but another choice of orbitals often changes a share by 10 to 60% of itself, and typically moves a centre by 0.1 eV, or by 0.3 for an early metal's d and 0.7 for a metal's p."}, "notes": ["Our DFT code projects the states on free atoms' orbitals, made orthogonal by Löwdin's method, and our own script averages over energy, so counts and shares are approximate.", "A shell's centre is the mean energy of the middle 80% of its filled states, over all its element's atoms, and its marks are the means around their 10% and 90% points. Its count includes its share of the bonds, so a formally empty shell has one too.", "Energies are from the Fermi level, and states are counted down to −12 eV, or −17 for Ta 5d and Cr 3d. A shell may have gaps between its marks, so its centre is a mean and needn't be a level. Weight in a distant band can pull a mark far out, and the centre too.", "Densities of states are of both spins, and are converged to about 5%, except beside narrow peaks and in dips. Those at the Fermi level are averaged over about 0.1 eV, so beside a steep edge they take in its tail.", "The rest of the states lies in shells that aren't named, such as most elements' outer s, or in no orbital, as between the atoms. Most metals' empty p shells aren't projected on, so their neighbours' counts and shares take in part of that weight.", "These states are calculated without spin–orbit coupling, which would split Ta 5d.", "The remaining notes are on the crystal's structure and ground state.", "r²SCAN puts the magnetic metals Cr, Fe and Co too low in energy beside many of their compounds, so one that has been made can seem unstable, most of all where that element is among its competing phases.", "r²SCAN can give a metal moments that are too large, or that the real one lacks, and can choose the wrong order."], "values": {"filled_shells": {"Ta 5d": {"electrons_per_atom": 4.0, "centre_eV": -2.71, "lower_mark_eV": -4.7, "upper_mark_eV": -0.8}, "Cr 3d": {"electrons_per_atom": 5.2, "centre_eV": -1.68, "lower_mark_eV": -3.7, "upper_mark_eV": -0.5}, "Fe 3d": {"electrons_per_atom": 6.9, "centre_eV": -2.14, "lower_mark_eV": -3.9, "upper_mark_eV": -0.7}}, "states_at_the_fermi_level_per_eV_per_atom": 0.58, "mean_states_per_eV_per_atom_in_ranges_from_the_fermi_level": {"−1.5 to 0 eV": 1.12, "−0.3 to 0 eV": 0.67, "0 to 0.3 eV": 0.62, "0 to 1.5 eV": 0.67}, "shares_at_the_fermi_level_percent": {"Ta 5d": 42, "Fe 3d": 30, "Cr 3d": 13, "the rest": 15}, "states_at_the_fermi_level_per_eV_per_atom_of_its_element": {"Ta 5d": 0.49, "Cr 3d": 0.74, "Fe 3d": 0.44}}, "structure": {"cell": {"a": 3.063, "c": 15.338}, "sites": [["Ta", "1a", 0, 0, 0], ["Ta", "2g", 0, 0, 0.2001], ["Ta", "2g", 0, 0, 0.4002], ["Cr", "1d", 0.5, 0.5, 0.5], ["Fe", "2h", 0.5, 0.5, 0.1004], ["Fe", "2h", 0.5, 0.5, 0.299]], "relaxed_in": "r²SCAN", "starting_structure": "a calculated one from the Alexandria database"}, "ground_state": {"method": "r²SCAN", "program": "our DFT code", "energy_above_hull_meV_per_atom": 49, "magnetic_order": "ferrimagnetic"}, "notes_on_the_results": {"notes": ["Within 1.5 eV of the Fermi level the density of states, per eV and atom and averaged over about 0.1 eV, is highest (1.58) at −1.20 eV. Within 1.5 eV of the Fermi level it is lowest (0.54) at +0.95 eV."]}, "run_times": {"this_property": ["Our DFT code, r²SCAN single point with density of states (10 atoms, 432 k-points, 2,205-point k-mesh for the density of states, spin-polarised): 38 s on 16 vCPUs (AMD EPYC)."]}}